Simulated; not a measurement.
{"formula": "BaWO4", "space_group": "I4_1/a", "property": "how the gap and the moments change with volume and pressure", "method": {"name": "a calculation under pressure, starting from the crystal as relaxed in PBEsol", "program": "our DFT code", "run_in": "PBEsol", "as_run": ["Our DFT code calculated the response to pressure, in PBEsol."], "in_general": "The crystal is held at 2% less and more volume, or 1% if its gap is narrow, with its shape and atoms relaxed, in the ground state's own method and magnetic order. The gap is that method's own, and not a hybrid's. No slope counts where the two sides differ widely, as when another band edge or spin state takes over. Our DFT code or VASP gives each cell's forces, stress, moments and levels. Our DFT code relaxes the atoms, and our own scripts do so for VASP, whose stress they correct for its cutoff. They also choose the cells and take differences."}, "values": {"gap's_slope_with_the_logarithm_of_the_volume_in_eV": 0.33, "gap's_slope_with_pressure_in_meV_per_GPa": -5.3, "least_direct_gap's_slope_with_the_logarithm_of_the_volume_in_eV": -0.18, "growth_of_the_moments_for_1%_more_volume_in_%": null, "bulk_modulus_under_hydrostatic_pressure_in_GPa": 62}, "structure": {"origin_choice": 2, "cell": {"a": 5.605, "c": 12.555}, "sites": [["Ba", "4a", 0, 0.25, 0.125], ["W", "4b", 0, 0.25, 0.625], ["O", "16f", 0.1285, 0.0188, 0.7045]], "relaxed_in": "PBEsol", "starting_structure": "a calculated one from the Materials Project"}, "notes_on_the_results": {"notes": ["Our DFT code calculated the response to pressure, in PBEsol.", "Under pressure: with 2% less and more volume (steps of 0.02 in ln V), and the shape and atoms relaxed, the pressure changes by +1.31 and −1.19 GPa, which is a bulk modulus of 62.4 GPa. Each 1% of volume changes a by 0.27% and c by 0.47%.", "The PBEsol gap changes by −6 meV when squeezed and by +7 meV when stretched, so dE/d ln V is 0.33 eV and dE/dP is −5.3 meV per GPa.", "The least direct gap changes by +5 meV when squeezed and by −2 meV when stretched, so its dE/d ln V is −0.18 eV and its dE/dP is 2.9 meV per GPa."]}, "run_times": {"this_calculation": ["Our DFT code, PBEsol relaxation in a fixed cell, 7 runs (12 atoms, 200 k-points): from 5 s (3 steps) to 8 s (4 steps) on 16 vCPUs, summing to 45 s.", "Our DFT code, PBEsol single point with band energies, 3 runs (12 atoms, 4×4×4 k-mesh): from 3 s (bands at 24 k-points) to 5 s (bands at 44 k-points) on 4 vCPUs (AMD EPYC), summing to 13 s.", "Together these used 13 vCPU-minutes."]}}